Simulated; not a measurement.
{"formula": "WCl5", "space_group": "C2/m", "property": "refractive index and optical absorption", "method": {"name": "r²SCAN+U+rVV10 by independent particles, moved to HSE06's gap, without excitons, local fields, phonons or spin–orbit coupling", "program": "dft", "known_error": "We have no test on magnets, and in our tests on 54 other crystals with direct gaps over 1.2 eV, it missed the refractive index measured below the gap by 3% on average."}, "notes": ["In a magnet one shift for all transitions is crude, and those within an ion's own shell, which colour many such crystals, are missing. If p, d or f levels of W form a band edge, spin–orbit coupling mixes them, which can brighten a weak or forbidden transition, though not one that parity forbids.", "Spin–orbit coupling, which is left out, may change the gap and this spectrum.", "The onsets share the error of HSE06's gap. In our one test on a magnet of a 4d or 5d metal HSE06's gap was about 2 eV wider than the measured one, and in 44 magnetic insulators of 3d metals it missed by 0.7 eV on average.", "The remaining notes are on the crystal's structure and ground state.", "The magnetic orders were compared without spin–orbit coupling, which is strong on W, and can change which is lowest.", "r²SCAN+U+rVV10 can choose the wrong magnetic order, or give one to a crystal that really has none.", "A U can give moments to a compound with one d electron that really has none, as it does the metal SrVO₃, and VO₂, whose ions really pair."], "caution": "Some of these results are doubtful; see the notes after them.", "values": {"refractive_index_at_long_wavelengths": 2.22, "electronic_permittivity": 4.94, "refractive_index_at_589_nm": 2.32, "refractive_index_at_589_nm_by_polarisation": {"at 21° from a": 2.25, "along b": 2.27, "at 15° from c": 2.44}, "birefringence_at_long_wavelengths": 0.127, "birefringence_at_589_nm": 0.192, "abbe_number": null, "onset_of_direct_absorption_at_1_per_μm_eV": 1.56, "onset_above_band_gap_eV": 0.18, "onset_of_direct_absorption_at_10_per_μm_eV": 2.71, "direct_absorption_at_589_nm_per_μm": 0.86, "efficiency_of_an_ideal_solar_cell_0.5_μm_thick_by_direct_absorption_percent": 21.9}, "structure": {"cell": {"a": 17.27, "b": 17.712, "c": 6.023, "beta": 95.94}, "sites": [["W", "4g", 0, 0.1076, 0], ["W", "8j", 0.1666, 0.3924, 0.5641], ["Cl", "4i", 0.078, 0, 0.859], ["Cl", "4i", 0.2573, 0, 0.2434], ["Cl", "4i", 0.4096, 0, 0.628], ["Cl", "8j", 0.078, 0.0949, 0.3245], ["Cl", "8j", 0.0787, 0.1943, 0.8591], ["Cl", "8j", 0.0859, 0.4049, 0.836], ["Cl", "8j", 0.0899, 0.3056, 0.37], ["Cl", "8j", 0.2438, 0.3058, 0.7578], ["Cl", "8j", 0.2475, 0.4052, 0.2927]], "relaxed_in": "r²SCAN+U+rVV10 (U = 3 eV on W)", "starting_structure": "a calculated one from the Materials Project"}, "ground_state": {"method": "r²SCAN+U+rVV10", "program": "dft", "energy_above_hull_meV_per_atom": 0, "magnetic_order": "ferromagnetic"}, "notes_on_the_results": {"notes": ["Every transition is moved up by 0.11 eV, which makes the least direct gap 1.41 eV, as in HSE06. The band gap in HSE06 is 1.38 eV, and without phonons nothing is absorbed between the two.", "The transition across r²SCAN+U+rVV10's least direct gap, at Γ, is forbidden or nearly so: its Kane energy 2|p|²/m is under 0.01 eV. The first transition at that point whose mean Kane energy is 1 eV or more lies 1.50 eV higher.", "The polarisations' onsets lie close together: their spread, from where one reaches 1 per μm to where all do, is 0.08 eV.", "Up to 8 eV, the mean ε₂, smoothed by 0.1 eV, has peaks of 0.90 at 1.8 eV, 5.6 at 3.5 eV, 3.0 at 6.2 eV and 4.3 at 7.4 eV.", "Light of 589 nm lies above the direct gap, so the index there is the real part of a complex one, which we haven't tested and which can change fast with the wavelength. The mean index rises by 0.4455 from 656 to 486 nm, for an Abbe number of 3.0, which doesn't count, since the crystal absorbs at or near those wavelengths.", "Sunlight (AM1.5G) offers 33.6 mA/cm² above the band gap of 1.38 eV, of which a film 500 nm thick on a mirror, with no reflection at its front, absorbs 22.1. With only the radiative loss of a perfect absorber with that gap, a film's efficiency would be 21.9%.", "The remaining notes are on the crystal's structure and ground state.", "A U works against bonds between atoms of Mo or W, and favours moments in their place. In this crystal, atoms of Mo or W have moments, and their polyhedra share edges or faces. Not all such neighbours really bond. But if these do, their moments, their couplings and the gap may be false, and a form with shorter bonds may be more stable.", "The gap in r²SCAN+U+rVV10 may be too narrow, but a U on Mo or W can also open a gap in a crystal that is really a metal."]}, "run_times": {"this_property": ["HSE06 single point with band energies, 2 runs (36 atoms, 8 k-points, bands at 4 k-points, spin-polarised): 1.7 to 1.8 min each on 32 vCPUs (Intel Xeon).", "PBEsol+U single point, 2 runs (36 atoms, 3 k-points, spin-polarised): 11 to 12 s each on 4 vCPUs (Intel Xeon).", "PBEsol+U search for the lowest filling of the orbitals (36 atoms, 3 k-points, spin-polarised, light settings): 4.2 min on 4 vCPUs (Intel Xeon).", "r²SCAN+U+rVV10 single point with independent-particle optics (36 atoms, 48 k-points, 12-point k-mesh for the optics, 345 bands, k·p interpolation between the k-points, spin-polarised): 2.6 min on 16 vCPUs (AMD EPYC).", "r²SCAN+U+rVV10 single point with independent-particle optics (36 atoms, 48 k-points, 1 k-point for the optics, 84 empty bands, spin-polarised): 4.1 min on 16 vCPUs (Intel Xeon).", "Together these used 4.0 vCPU-hours."]}}